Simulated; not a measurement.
{"formula": "Na3Sc2IrO6", "space_group": "C2/m", "property": "Mössbauer parameters", "of": {"nucleus": "193Ir"}, "method": {"name": "r²SCAN", "program": "dft", "known_error": "These runs use's own PAW data, which differ from the ground state's."}, "notes": ["Spin–orbit coupling is left out, which can move the gradients at and beside Ir. In our tests it moved some heavy elements' by next to nothing, and Bi's in Bi₂Se₃ by over half.", "The remaining notes are on the crystal's structure and ground state.", "In our tests on compounds of Rh, Ir, Pd, Pt or Au with oxygen or a halogen, the gap in r²SCAN was typically 30 to 50% narrower than HSE06's, which may itself be too wide.", "With spin–orbit coupling a gap in r²SCAN is usually too narrow, so it needn't be nearer the real one than the gap without."], "structure": {"cell": {"a": 5.374, "b": 9.295, "c": 5.699, "beta": 108.21}, "sites": [["Na", "2a", 0, 0, 0], ["Na", "4g", 0, 0.3377, 0], ["Sc", "4h", 0, 0.167, 0.5], ["Ir", "2d", 0, 0.5, 0.5], ["O", "4i", 0.2353, 0, 0.7098], ["O", "8j", 0.2373, 0.3329, 0.7109]], "relaxed_in": "r²SCAN", "starting_structure": "a calculated one, made by putting other elements into a structure from the Materials Project or the Crystallography Open Database and relaxing it with the learned potential PET-OMat"}, "values": {"sites": {"Ir": {"isomer_shift_mm_per_s": -2.23, "quadrupole_splitting_mm_per_s": -0.92, "Vzz_1e21_V_per_m2": -5.96, "asymmetry": 0.04, "Vzz_axis": "at 56° to its shortest bond (to O)"}}}, "ground_state": {"method": "r²SCAN", "program": "dft", "energy_above_hull_meV_per_atom": 23, "magnetic_order": "none"}, "notes_on_the_results": {"notes": ["The parameters are for atoms at rest. Velocities are for the γ ray of 73 keV. The splitting has the sign of eQVzz, for the ground level's tabulated quadrupole moment Q of +751 mb (Stone, IAEA, INDC(NDS)-0833, 2021).", "By Löwdin's projections in the DFT code, Ir's d orbitals hold 7.40 electrons, and dxy + dx²−y² − (dxz + dyz)/2 − dz² is −0.16, with z along the axis of Vzz. These counts move charge from anions to cations, so they compare only between sites with like neighbours, and to about 0.03 electron. A positive imbalance makes Vzz more positive, but uneven p orbitals, which aren't counted, often outweigh it.", "The isomer shift is against Ir metal, from the density at the nucleus by a straight line that is fitted to the measured shifts of 7 sites. So few sites make the known error itself unsure, and five of them are complex ions, which we calculated in salts of our own choice."]}, "run_times": {"this_property": ["r²SCAN single point with electric field gradients (12 atoms, 294 k-points): 44 s on 4 vCPUs (Intel Xeon).", "r²SCAN single point (12 atoms, 294 k-points): 16 s on 4 vCPUs (Intel Xeon).", "Together these used 4.0 vCPU-minutes."]}}